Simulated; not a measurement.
{"formula": "KSbClF3", "space_group": "Pbca", "property": "lattice thermal conductivity", "of": {"temperature_K": 300}, "method": {"name": "the phonons' Boltzmann equation with three-phonon, four-phonon and isotope scattering, and wave-like tunnelling between branches, on forces from r²SCAN", "program": "The DFT code, phono3py 4.13 and FourPhonon 1.3, with our own scripts for the force constants", "known_error": "In our tests near 300 K, some in PBEsol, crystals that were too anharmonic for this method or had imaginary modes came out at 0.3 to 4 times the measured value."}, "notes": ["The crystal is taken as perfectly ordered, and any mixing of its elements on one kind of site, as in a solid solution, would usually lower the conductivity, and greatly if their masses differ widely.", "An element's sites are numbered in the order in which the structure lists them.", "Wavevectors q are in the reciprocal axes of the conventional cell.", "The values leave out spin–orbit coupling.", "The remaining notes are on the crystal's structure and ground state.", "The gap of a halide in r²SCAN is typically 25 to 35% too narrow, by our tests.", "With spin–orbit coupling a gap in r²SCAN is usually too narrow, so it needn't be nearer the real one than the gap without."], "caution": "Some of these results are doubtful; see the notes after them.", "structure": {"cell": {"a": 7.997, "b": 8.076, "c": 14.715}, "sites": [["K", "8c", 0.1814, 0.1964, 0.059], ["Sb", "8c", 0.1287, 0.0036, 0.3246], ["Cl", "8c", 0.0165, 0.1304, 0.8554], ["F", "8c", 0.1096, 0.7332, 0.8535], ["F", "8c", 0.1131, 0.4972, 0.1505], ["F", "8c", 0.1629, 0.0342, 0.4553]], "relaxed_in": "r²SCAN", "starting_structure": "a calculated one from the Materials Project"}, "values": {"conductivity_W_per_m_K": null}, "ground_state": {"method": "r²SCAN", "program": "dft", "energy_above_hull_meV_per_atom": 0, "magnetic_order": "none"}, "notes_on_the_results": {"notes": ["The conductivity isn't settled, since at 300 K the calculated widths of its phonons are on average 10.5% of their frequencies, and we trust this perturbation theory only up to 8%. The fitted force constants give no imaginary phonon.", "The solution itself came to 0.48 W/(m K), as a mean over directions. That and the figures below may be far off, and count as no values. In our tests, crystals that were too anharmonic mostly came out at 0.4 to 0.9 times their measured conductivities, but CuI at 4 times. The force constants were fitted to the forces in 36 randomly displaced supercells, with Born charges found by perturbation theory with r²SCAN.", "By direction, the solution came to 0.46 W/(m K) along a, 0.52 along b and 0.45 along c.", "The heat capacity is 1.88 MJ/(m³ K). In displacements as large as classical thermal motion's, the cubic forces are 20% of the harmonic ones. The strongest bonds set that figure, which says little of a loosely held atom. Over all the modes, most of which carry little heat, the phonons' widths are on average 10.5% of their frequencies. Four-phonon collisions make 17% of the scattering of those that carry the heat.", "Half of the heat is carried by phonons below 29 cm⁻¹, and nine tenths below 129, in a spectrum that reaches 573 and whose widest gap runs from 298 to 481. Half is carried by free paths of over 3.7 nm, in modes that hold 0.72% of the heat capacity. Half is carried by phonons that are faster than 1.6 km/s, and half by those that live longer than 2.3 ps. These medians follow whichever modes still carry the heat, so more scattering can raise them.", "By frequency, in steps of 20 cm⁻¹ from zero, the shares of the heat are 29, 43, 8, 4, 3, 2, 2, 2, 2 and 1%, with 5% above 200. By branch, counted from the lowest at each wavevector, the first 6 carry 22, 22, 12, 8, 9 and 1%, and the other 138 together 26%.", "These are the 8 modes with the largest shares of the heat on this mesh of 105 wavevectors, each with its number of equivalent wavevectors, its frequency, speed and lifetime, and their joint share: branch 3 at q = (1/7, 0, 0), ×2, 19 cm⁻¹, 3.1 km/s, 6.4 ps, 4.0%; branch 5 at q = (1/7, 0, 1/3), ×4, 30 cm⁻¹, 2.8 km/s, 3.1 ps, 3.8%; branch 4 at q = (0, 0, 1/3), ×2, 23 cm⁻¹, 2.5 km/s, 5.1 ps, 3.2%; branch 2 at q = (0, 0, 1/3), ×2, 14 cm⁻¹, 1.8 km/s, 9.9 ps, 3.2%; branch 1 at q = (0, 0, 1/3), ×2, 11 cm⁻¹, 1.4 km/s, 13 ps, 2.7%; branch 1 at q = (1/7, 0, 0), ×2, 10 cm⁻¹, 1.6 km/s, 15 ps, 2.6%; branch 2 at q = (1/7, 1/5, 1/3), ×8, 22 cm⁻¹, 1.8 km/s, 2.7 ps, 2.5%; branch 3 at q = (0, 1/5, 0), ×2, 25 cm⁻¹, 3.0 km/s, 2.6 ps, 2.4%. The modes nearest Γ also stand for the longer waves that the mesh misses, so their shares, and those of the lowest frequencies, depend on the mesh. The four-phonon rates are sampled at random, so the lifetime and share of a mode that is scattered mostly that way can be far off.", "It would be 8% higher without four-phonon scattering, the same with one isotope of each element, and the same by relaxation times. Tunnelling between modes gives 63% of it, or 0.30 W/(m K), which is left out of the shares of the heat above. Our own correction for the longest sound waves, which phono3py's mesh samples poorly, gives 6% of the conductivity. In grains of 100 nm, whose walls scatter every phonon, it is 0.47 W/(m K), or 98% as much. That includes 0.30 W/(m K) of tunnelling, which was calculated again with the walls' scattering added to the modes' widths. Of the heat in those grains, tunnelling aside, half is carried below 30 cm⁻¹ and nine tenths below 137, and the lowest three branches carry 54%. With tunnelling, the conductivity within such a grain is 0.45 W/(m K) along a, 0.52 along b and 0.43 along c. Tunnelling isn't calculated again for the mean values without four-phonon scattering and with one isotope of each element, but is held at 0.30 W/(m K).", "By the fitted force constants, the lowest optical mode at Γ is 26 cm⁻¹, moving the atoms mostly along b, with 43% of its kinetic energy on Sb, 28% on F (11% on F3), 18% on K and 12% on Cl; and the lowest mode of the waves that double the cell, at q = (0, 0, 1/2), is 16 cm⁻¹, moving the atoms mostly along b, with 45% of its kinetic energy on Sb, 24% on F, 16% on K and 14% on Cl. Under 40 cm⁻¹ the fit can be off by tens of cm⁻¹, and can hide a weak instability. A mode can be low because its atoms are heavy, so these shares needn't show which atom is held most loosely.", "At 300 K its phonons are strongly damped. Heat then also shifts their frequencies, which is left out, and can change the value by a third or more.", "A separate calculation of its harmonic spectrum, by frozen waves, found no imaginary mode at its own wavevectors.", "The remaining notes are on the crystal's structure and ground state.", "The ground state's band edges weren't searched for again with spin–orbit coupling, so its gap with that may be too wide."]}, "run_times": {"this_property": ["Drawing of randomly displaced supercells: 4 s on 4 vCPUs (AMD EPYC).", "r²SCAN single point, 40 runs: from 20 s (144 atoms, 2 k-points) to 3.6 min (240 atoms, 3 k-points) on 16 vCPUs, summing to 38 min.", "r²SCAN DFPT permittivity and Born charges with their ground state (48 atoms, 18 k-points, further k-points of its own for the field's response): 45 s on 16 vCPUs (AMD EPYC).", "phono3py and FourPhonon, phonon Boltzmann transport with three-phonon scattering and randomly sampled four-phonon processes, after a fit of force constants to given forces (48 atoms, 105 three-phonon q-points): 10 min on 16 vCPUs (AMD EPYC).", "Together these used 13 vCPU-hours."]}}